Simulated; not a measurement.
{"formula": "CaMnO3", "space_group": "Pnma", "property": "altermagnetism and spin splitting", "method": {"name": "r²SCAN+U (U = 1.7 eV on Mn)", "program": "dft", "known_error": "Its classing of a given order agreed with a second analysis for all 137 antiferromagnets in our tests, and r²SCAN overstated the largest splitting by 40% in the one metal that we set against photoemission (Yang et al., arXiv:2405.12575)."}, "notes": ["In the calculated order, spins are opposed in all of the Mn–Mn pairs at 3.72 Å and in none at 5.26 Å. The real crystal's pattern can be another.", "A mean splitting is over a k-mesh with points where symmetry allows no splitting, which in our tests made it typically 5% too low, and can hide most of a small one.", "The search can miss an order that alternates from cell to cell, which would be no altermagnet. In our tests on 166 altermagnets that such a search had put below all other sorts of order, a missed one cut that lead by over 25% in a quarter of them, and lay below the altermagnet in two.", "The remaining notes are on the crystal's structure and ground state.", "In our tests on oxides, the gap in r²SCAN with a U missed measured ones by 0.5 eV on average, and was about as often too wide as too narrow.", "r²SCAN+U can choose the wrong magnetic order, or give one to a crystal that really has none."], "values": {"is_altermagnet": true, "largest_spin_moment_within_a_sphere_μB": 2.53, "wave_type": "d", "mean_splitting_in_the_top_1_eV_of_filled_states_eV": 0.021, "mean_splitting_in_the_bottom_1_eV_of_empty_states_eV": 0.011, "largest_splitting_in_those_filled_states_eV": 0.162, "is_clearly_below_other_sorts_of_order": false, "best_other_order_less_best_altermagnet_meV_per_magnetic_atom": 0.4}, "measured": ["Measured: ordered moment 2.7 μB (perovskite, for Mn, 97% of Mn as Mn4+).", "Measured: ordered moment 2.75 μB (orthorhombic perovskite, for Mn)."], "structure": {"cell": {"a": 5.282, "b": 7.432, "c": 5.248}, "sites": [["Ca", "4c", 0.0385, 0.25, 0.4927], ["Mn", "4a", 0, 0, 0], ["O", "4c", 0.4876, 0.25, 0.5697], ["O", "8d", 0.2121, 0.5362, 0.7111]], "relaxed_in": "r²SCAN+U (U = 1.7 eV on Mn)", "starting_structure": "a calculated one from the Materials Project"}, "ground_state": {"method": "r²SCAN+U", "program": "dft", "energy_above_hull_meV_per_atom": 12, "magnetic_order": "antiferromagnetic"}, "notes_on_the_results": {"notes": ["It is an altermagnet, of d-wave type. No translation or inversion takes one spin's atoms to the other's, but a twofold screw rotation does. So the two spins' bands are split, with a sign that changes across two surfaces through Γ. Of the orders that were searched, the best that isn't an altermagnet lies within 0.5 meV per Mn of it, which is too close to rank. That compares the best order of each sort on the structure and k-points of the search's rougher runs, and so leaves out what each gains by relaxing.", "The splittings leave out spin–orbit coupling, and are between each band and the same band of the other spin at its k-point. The largest splitting found in the top 1 eV of the filled states is 0.16 eV, between −1.15 and −0.99 eV from the valence top, at a point near k = (0.25, 0.33, 0.4). Bands are paired in order of energy, which understates a splitting where they cross. Here k is in the reciprocal axes of the conventional cell."]}}